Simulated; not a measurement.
{"formula": "Li2PaBr6", "space_group": "P-31m", "property": "orbital make-up of the electronic states", "method": {"name": "r²SCAN+rVV10, with Löwdin's projections of the states", "program": "our DFT code", "known_error": "In our tests on 61 crystals, our DFT code and VASP agreed within 0.05 eV on a centre and 1 point on a share nine times in ten, but another choice of orbitals often changes a share by 10 to 60% of itself, and typically moves a centre by 0.1 eV, or by 0.3 for an early metal's d and 0.7 for a metal's p."}, "notes": ["Our DFT code projects the states on free atoms' orbitals, made orthogonal by Löwdin's method, and our own script averages over energy, so counts and shares are approximate.", "A shell's centre is the mean energy of the middle 80% of its filled states, over all its element's atoms, and its marks are the means around their 10% and 90% points. Its count includes its share of the bonds, so a formally empty shell has one too.", "Energies are from the valence-band top, and states are counted down to −12 eV, or −17 for Pa 6d and Br 4p. A shell may have gaps between its marks, so its centre is a mean and needn't be a level. Weight in a distant band can pull a mark far out, and the centre too.", "In reality the 5f states of Pa are much changed by spin–orbit coupling and by correlation, which are left out, so their figures are only a rough guide.", "The shares of the highest filled and the lowest empty state are means over any states that are degenerate with them. Those within 0.3 eV can differ, since a flatter band nearby can outweigh that state.", "The rest of the states lies in shells that aren't named, such as most elements' outer s, or in no orbital, as between the atoms. Most metals' empty p shells aren't projected on, so their neighbours' counts and shares take in part of that weight.", "The d shell of Pa is wide enough to take in part of the neighbours' states, so its weight in the filled states can be too high.", "These states are calculated without spin–orbit coupling, which would split Br 4p.", "The remaining notes are on the crystal's structure and ground state.", "Few compounds of Pa have been made, so a missing competing phase is likelier than usual.", "A partly filled 5f shell has several states in r²SCAN, and a calculation can end in one that is up to 0.1 eV per atom above the lowest, with another gap and another ranking of the magnetic orders.", "r²SCAN puts the filled 5f levels of protactinium too high and the empty ones too low, so the real gap may be much wider than r²SCAN's, as it was by 1.5 to 2 eV in our tests of three dioxides.", "With spin–orbit coupling a gap in r²SCAN+rVV10 is usually too narrow, so it needn't be nearer the real one than the gap without.", "r²SCAN+rVV10 can choose the wrong magnetic order, or give one to a crystal that really has none."], "caution": "The crystal's structure or ground state is in some doubt; see the notes after the results.", "structure": {"cell": {"a": 6.869, "c": 6.32}, "sites": [["Li", "2c", "1/3", "2/3", 0], ["Pa", "1a", 0, 0, 0], ["Br", "6k", 0.3397, 0, 0.2463]], "relaxed_in": "r²SCAN+rVV10", "starting_structure": "a guess, made by putting other elements into another crystal's structure, and relaxing or resizing it with learned potentials"}, "values": {"filled_shells": {"Pa 6d": {"electrons_per_atom": 2.3, "centre_eV": null, "lower_mark_eV": null, "upper_mark_eV": -3.3}, "Pa 5f": {"electrons_per_atom": 1.8, "centre_eV": -1.31, "lower_mark_eV": -3.5, "upper_mark_eV": 0.0}, "Br 4p": {"electrons_per_atom": 5.4, "centre_eV": -3.48, "lower_mark_eV": -4.7, "upper_mark_eV": -2.6}}, "shares_within_0.3_eV_of_the_valence_band_top_percent": {"Pa 5f": 100}, "shares_within_0.3_eV_of_the_conduction_band_bottom_percent": {"Pa 5f": 86, "Br 4p": 11, "the rest": 3}, "shares_of_the_highest_filled_state_percent": {"Pa 5f": 99}, "shares_of_the_lowest_empty_state_percent": {"Pa 5f": 86, "Br 4p": 10, "the rest": 3}, "other_spins_edge_below_the_valence_band_top_eV": 2.37, "other_spins_edge_above_the_conduction_band_bottom_eV": 0.39, "top_and_bottom_have_opposite_spins": false}, "ground_state": {"method": "r²SCAN+rVV10", "program": "our DFT code", "energy_above_hull_meV_per_atom": 0, "magnetic_order": "ferromagnetic", "kind_of_order_is_decided_in_this_method": false}, "notes_on_the_results": {"notes": ["Part of Pa 6d lies far down, among the s bands, which pull its lower mark down to −15.7 eV, and can pull its centre too, which comes out at −5.88 eV, so neither is given as a value.", "The remaining notes are on the crystal's structure and ground state.", "The ground state's moments on protactinium are the spins alone, without the orbital moments that spin–orbit coupling brings. The real moments on protactinium, and their order, may be quite different, or they may vanish.", "The magnetic order is undecided, since the lowest states are too close to rank with confidence."]}, "run_times": {"this_property": ["Our DFT code, r²SCAN+rVV10 single point with density of states (9 atoms, 100 k-points, 900-point k-mesh for the density of states, spin-polarised): 29 s on 16 vCPUs (Intel Xeon)."]}}